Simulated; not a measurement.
{"formula": "MgAlO(PO4)", "space_group": "P2_1/c", "property": "Raman spectrum", "method": {"name": "harmonic modes at Γ, from force constants, Born charges and Raman tensors by perturbation theory in r²SCAN, with Placzek's formula for a powder's areas at 532 nm and 300 K, off resonance", "program": "The DFT code, with our own scripts for the modes, their symmetries and their areas", "known_error": "In our tests on 40 insulators, half of 110 measured Raman lines were met within 1.4%, and nine in ten within 7%; the line of largest area was the one that is measured strongest in 8 of 10 crystals (whose spectra we took from memory), and no efficiency was set against a measured one."}, "notes": ["Strongest means of largest area. Widths aren't calculated, and a narrow line may stand taller.", "Only a few kinds of bond are examined in naming a mode's motion, so it may also stretch others.", "The remaining notes are on the crystal's structure and ground state.", "The gap in r²SCAN is typically 20 to 30% too narrow, by our tests."], "structure": {"cell": {"a": 7.111, "b": 10.342, "c": 5.454, "beta": 98.51}, "sites": [["Mg", "4e", 0.0154, 0.1421, 0.1162], ["Al", "4e", 0.36, 0.1747, 0.5573], ["P", "4e", 0.2188, 0.5983, 0.9327], ["O", "4e", 0.0857, 0.6846, 0.0599], ["O", "4e", 0.1107, 0.5457, 0.688], ["O", "4e", 0.2688, 0.2191, 0.2554], ["O", "4e", 0.2853, 0.015, 0.6069], ["O", "4e", 0.3914, 0.6768, 0.8819]], "relaxed_in": "r²SCAN", "starting_structure": "a calculated one from the Materials Project"}, "values": {"lines_allowed_by_symmetry": 48, "strongest_line_cm-1": 1025, "strongest_line_percent_of_area": 28, "strongest_line_efficiency_1e-9_per_cm_per_sr": 18, "total_efficiency_1e-9_per_cm_per_sr": 65, "lines": [{"frequency_cm-1": 85, "symmetry": "Ag", "area_percent_of_strongest": 3, "kinetic_energy_and_motion": "O 57%, Al 28%"}, {"frequency_cm-1": 124, "symmetry": "Ag", "area_percent_of_strongest": 12, "kinetic_energy_and_motion": "O 72%, Mg 15%; turns PO₄ groups"}, {"frequency_cm-1": 129, "symmetry": "Bg", "area_percent_of_strongest": 1, "kinetic_energy_and_motion": "O 85%"}, {"frequency_cm-1": 131, "symmetry": "Ag", "area_percent_of_strongest": 6, "kinetic_energy_and_motion": "O 58%, Al 17%"}, {"frequency_cm-1": 145, "symmetry": "Bg", "area_percent_of_strongest": 2, "kinetic_energy_and_motion": "O 78%"}, {"frequency_cm-1": 162, "symmetry": "Ag", "area_percent_of_strongest": 5, "kinetic_energy_and_motion": "O 62%, P 19%; shifts PO₄ groups"}, {"frequency_cm-1": 179, "symmetry": "Ag", "area_percent_of_strongest": 6, "kinetic_energy_and_motion": "O 88%; turns PO₄ groups"}, {"frequency_cm-1": 180, "symmetry": "Bg", "area_percent_of_strongest": "<1", "kinetic_energy_and_motion": "O 46%, P 22%, Mg 21%"}, {"frequency_cm-1": 195, "symmetry": "Bg", "area_percent_of_strongest": 2, "kinetic_energy_and_motion": "O 72%"}, {"frequency_cm-1": 227, "symmetry": "Ag", "area_percent_of_strongest": 6, "kinetic_energy_and_motion": "O 42%, P 29%, Mg 23%; shifts PO₄ groups"}, {"frequency_cm-1": 228, "symmetry": "Bg", "area_percent_of_strongest": "<1", "kinetic_energy_and_motion": "O 44%, Mg 44%"}, {"frequency_cm-1": 251, "symmetry": "Ag", "area_percent_of_strongest": 24, "kinetic_energy_and_motion": "O 73%"}, {"frequency_cm-1": 252, "symmetry": "Bg", "area_percent_of_strongest": "<1", "kinetic_energy_and_motion": "O 68%, Mg 16%"}, {"frequency_cm-1": 260, "symmetry": "Bg", "area_percent_of_strongest": "<1", "kinetic_energy_and_motion": "O 58%, P 23%, Al 16%; shifts PO₄ groups"}, {"frequency_cm-1": 285, "symmetry": "Ag", "area_percent_of_strongest": 12, "kinetic_energy_and_motion": "O 45%, Mg 34%, Al 16%"}, {"frequency_cm-1": 299, "symmetry": "Bg", "area_percent_of_strongest": "<1", "kinetic_energy_and_motion": "Mg 72%, O 25%"}, {"frequency_cm-1": 324, "symmetry": "Ag", "area_percent_of_strongest": 10, "kinetic_energy_and_motion": "O 55%, Mg 24%, Al 17%"}, {"frequency_cm-1": 335, "symmetry": "Ag", "area_percent_of_strongest": 3, "kinetic_energy_and_motion": "Mg 50%, O 33%"}, {"frequency_cm-1": 348, "symmetry": "Bg", "area_percent_of_strongest": "<1", "kinetic_energy_and_motion": "Mg 52%, O 38%"}, {"frequency_cm-1": 368, "symmetry": "Bg", "area_percent_of_strongest": "<1", "kinetic_energy_and_motion": "O 58%, Mg 26%"}, {"frequency_cm-1": 368, "symmetry": "Ag", "area_percent_of_strongest": 13, "kinetic_energy_and_motion": "Mg 46%, O 44%"}, {"frequency_cm-1": 398, "symmetry": "Bg", "area_percent_of_strongest": 1, "kinetic_energy_and_motion": "O 66%, Al 21%"}, {"frequency_cm-1": 401, "symmetry": "Ag", "area_percent_of_strongest": 18, "kinetic_energy_and_motion": "O 64%, Mg 17%, Al 16%"}, {"frequency_cm-1": 437, "symmetry": "Ag", "area_percent_of_strongest": 5, "kinetic_energy_and_motion": "O 76%; bends PO₄ groups"}, {"frequency_cm-1": 437, "symmetry": "Bg", "area_percent_of_strongest": 2, "kinetic_energy_and_motion": "O 58%, Al 19%, Mg 16%"}, {"frequency_cm-1": 466, "symmetry": "Bg", "area_percent_of_strongest": "<1", "kinetic_energy_and_motion": "O 78%"}, {"frequency_cm-1": 505, "symmetry": "Bg", "area_percent_of_strongest": 4, "kinetic_energy_and_motion": "O 79%, Al 16%; bends PO₄ groups"}, {"frequency_cm-1": 507, "symmetry": "Ag", "area_percent_of_strongest": 22, "kinetic_energy_and_motion": "O 55%, Al 22%"}, {"frequency_cm-1": 520, "symmetry": "Ag", "area_percent_of_strongest": 9, "kinetic_energy_and_motion": "O 81%; bends PO₄ groups"}, {"frequency_cm-1": 539, "symmetry": "Bg", "area_percent_of_strongest": 1, "kinetic_energy_and_motion": "O 64%, Al 20%"}, {"frequency_cm-1": 561, "symmetry": "Ag", "area_percent_of_strongest": 14, "kinetic_energy_and_motion": "O 71%, P 25%; bends PO₄ groups"}, {"frequency_cm-1": 573, "symmetry": "Bg", "area_percent_of_strongest": 3, "kinetic_energy_and_motion": "O 68%, P 22%; bends PO₄ groups"}, {"frequency_cm-1": 589, "symmetry": "Ag", "area_percent_of_strongest": 13, "kinetic_energy_and_motion": "O 73%, P 16%; bends PO₄ groups"}, {"frequency_cm-1": 619, "symmetry": "Bg", "area_percent_of_strongest": "<1", "kinetic_energy_and_motion": "O 59%, P 27%; bends PO₄ groups"}, {"frequency_cm-1": 684, "symmetry": "Bg", "area_percent_of_strongest": "<1", "kinetic_energy_and_motion": "Al 54%, O 42%; stretches Al–O"}, {"frequency_cm-1": 690, "symmetry": "Ag", "area_percent_of_strongest": 7, "kinetic_energy_and_motion": "O 49%, Al 41%; stretches Al–O"}, {"frequency_cm-1": 751, "symmetry": "Ag", "area_percent_of_strongest": 2, "kinetic_energy_and_motion": "O 48%, Al 30%, P 22%; bends PO₄ groups"}, {"frequency_cm-1": 755, "symmetry": "Bg", "area_percent_of_strongest": "<1", "kinetic_energy_and_motion": "O 50%, Al 28%, P 21%; bends PO₄ groups"}, {"frequency_cm-1": 867, "symmetry": "Ag", "area_percent_of_strongest": 3, "kinetic_energy_and_motion": "O 72%, Al 28%; stretches Al–O"}, {"frequency_cm-1": 909, "symmetry": "Bg", "area_percent_of_strongest": 2, "kinetic_energy_and_motion": "O 83%, Al 17%; stretches Al–O"}, {"frequency_cm-1": 1023, "symmetry": "Bg", "area_percent_of_strongest": 2, "kinetic_energy_and_motion": "O 88%; stretches P–O"}, {"frequency_cm-1": 1025, "symmetry": "Ag", "area_percent_of_strongest": 100, "kinetic_energy_and_motion": "O 86%; stretches P–O"}, {"frequency_cm-1": 1066, "symmetry": "Ag", "area_percent_of_strongest": 18, "kinetic_energy_and_motion": "O 67%, P 33%; stretches P–O antisymmetrically"}, {"frequency_cm-1": 1074, "symmetry": "Bg", "area_percent_of_strongest": 7, "kinetic_energy_and_motion": "O 62%, P 37%; stretches P–O antisymmetrically"}, {"frequency_cm-1": 1079, "symmetry": "Ag", "area_percent_of_strongest": 6, "kinetic_energy_and_motion": "O 62%, P 37%; stretches P–O antisymmetrically"}, {"frequency_cm-1": 1079, "symmetry": "Bg", "area_percent_of_strongest": 7, "kinetic_energy_and_motion": "O 65%, P 35%; stretches P–O antisymmetrically"}, {"frequency_cm-1": 1120, "symmetry": "Bg", "area_percent_of_strongest": 4, "kinetic_energy_and_motion": "O 68%, P 31%; stretches P–O antisymmetrically"}, {"frequency_cm-1": 1147, "symmetry": "Ag", "area_percent_of_strongest": 4, "kinetic_energy_and_motion": "O 66%, P 33%; stretches P–O antisymmetrically"}], "optical_modes_by_where_symmetry_allows_them": {"Raman": "24Ag + 24Bg", "infrared": "23Au + 22Bu"}, "mean_electronic_permittivity": 2.4}, "ground_state": {"method": "r²SCAN", "program": "dft", "energy_above_hull_meV_per_atom": 0, "magnetic_order": "none"}, "notes_on_the_results": {"notes": ["In the vibration at 1025 cm⁻¹, with the largest move of an atom taken as 0.1 Å, the first-order changes of length include +0.02 to +0.13 Å for P–O (1.53 to 1.54 Å long), −0.06 to +0.02 Å for Al–O (1.73 to 1.77 Å long, and changing most at 1.77) and −0.06 to 0.00 Å for Mg–O (2.01 to 2.11 Å long, and changing most at 2.05).", "For the three strongest lines, the sites with at least 15% of the kinetic energy are: O1 (49%) and O4 (17%) in the Ag line at 1025 cm⁻¹; O3 (38%) and O4 (21%) in the Ag line at 251 cm⁻¹; Al (22%) and O5 (18%) in the Ag line at 507 cm⁻¹. An element's sites are numbered in the structure's order.", "A separate calculation of its harmonic spectrum, by frozen waves, found no imaginary mode at its own wavevectors."]}, "run_times": {"this_property": ["r²SCAN DFPT Γ-point phonons, permittivity and Born charges with their ground state (32 atoms, 36 k-points, further k-points of its own for the field's response): 1.7 min on 16 vCPUs (AMD EPYC).", "r²SCAN DFPT Raman tensors and χ⁽²⁾ with their ground state (32 atoms, 18 k-points, 24-point k-mesh for the density and further k-points of its own for the field's response): 56 s on 16 vCPUs (AMD EPYC).", "Together these used 42 vCPU-minutes."]}}